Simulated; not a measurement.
{"formula": "Ba2RhN", "space_group": "P4/mmm", "property": "magnetic moments under pressure", "method": {"name": "r²SCAN+rVV10, from cells of slightly less and more volume with the shape and atoms relaxed, at 0 K", "program": "dft", "known_error": "In our tests of r²SCAN on three strongly magnetic metals, the net moment's fall with pressure was within 12% of the measured one in two of them, but three times too small in YFe₂, and in 29 crystals whose d ln m/d ln V was 1 or more, another meta-GGA found no magnetic order in half, and typically differed by a factor of two in the rest."}, "caution": "The crystal's structure or ground state is in some doubt; see the notes after the results.", "structure": {"cell": {"a": 5.654, "c": 3.792}, "sites": [["Ba", "2e", 0, 0.5, 0.5], ["Rh", "1a", 0, 0, 0], ["N", "1b", 0, 0, 0.5]], "relaxed_in": "r²SCAN+rVV10", "starting_structure": "a calculated one from the Alexandria database"}, "values": {"log_moment_slope_with_log_volume": -3.12, "hydrostatic_bulk_modulus_GPa": 49.1}, "ground_state": {"method": "r²SCAN+rVV10", "program": "dft", "energy_above_hull_meV_per_atom": 5, "magnetic_order": "ferromagnetic", "kind_of_order_is_decided_in_this_method": false}, "notes_on_the_results": {"notes": ["With 2% less and more volume (steps of 0.02 in ln V), and the shape and atoms relaxed, in the same magnetic order, the pressure changes by +1.02 and −0.94 GPa, which is a bulk modulus of 49.1 GPa. Each 1% of volume changes a by 0.43% and c by 0.13%.", "The integral of the spin density's size, which is 0.12 μB per atom, changes by +7.11% when squeezed and by −5.35% when stretched, so d ln m/d ln V is −3.12. The net moment changes by +0.036 and −0.036 μB per formula unit.", "The remaining notes are on the crystal's structure and ground state.", "The magnetic order is undecided, since no order with opposed spins was tried. DFT often gives a metal weak moments that the real one lacks, so this one's may not be real."]}, "run_times": {"this_property": ["r²SCAN+rVV10 relaxation in a fixed cell, 5 runs (4 atoms, 1,764 k-points, spin-polarised, 1 step): 9 to 33 s each on 16 vCPUs, summing to 1.8 min."]}}